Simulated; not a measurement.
{"material": "amorphous SiO₂/largely crystalline HfO₂ with an oxide layer of 75% Dy and 25% Lu", "family": "dipole layers between amorphous silica and largely crystalline hafnia", "design": {"dopant": "Dy", "codopant": "Lu", "share": 25}, "added_cations_1e14_per_cm2": {"Dy": 5.44, "Lu": 1.81}, "method": "Learned potentials made this structure. NEP89 quenched the two films, and PET-MAD relaxed them, and then, with every mass set to 25 u, melted the middle of the stack at 5000 K, held it at 3200 K for 4.5 ps, cooled it to 1400 K in 9 ps and then to 100 K, and relaxed it. r²SCAN in our DFT code at 500 eV (PAW, Γ point, dipole correction) then relaxed it for up to 12 steps, towards 0.12 eV/Å. Atoms tagged 0 stayed where the potentials put them, and those tagged 2 moved as one body. The undoped stacks' and crystalline oxides' values were calculated beforehand in our DFT code, with the same PAW files. A threshold shift is the vacuum step of a blank, which is the same stack with a layer of HfO₂, less this stack's. The learned potential is poor for open 4f shells, so it melted Y in place of Dy, and only the DFT relaxation tells the two apart. There Dy is trivalent, with its 4f electrons held in the core, so their levels are left out of the gap.", "check_against_measurements": "This method missed its check: for six elements, differences between mean shifts were 0.32 V off, where 0.25 was allowed and predicting no change gives 0.44. That supports a large change's direction, and not its size. The other quantities are unchecked. Measured with Dy alone, in other stacks: about −0.25 V from a 1 nm cap, of which an unknown share reached the interface (Van Elshocht et al., Journal of Vacuum Science and Technology B 27, 209, 2009). No measured shift was compared for Lu.", "limits": "There is no silicon channel, gate metal or fixed charge, and the layer was put at the interface by hand. The potentials have no explicit long-range electrostatics. PET-MAD's energies favour large dipoles more than r²SCAN's do, so it probably exaggerates differences between layers. The slab's free faces can set its gap. The melt's height is fixed by an assumed volume for each oxide, which the added thickness mostly repeats.", "note": "This is one small glass. Its step scatters from glass to glass by 0.6 to 1.2 V, depending on the layer, so only the mean of many is a prediction. A state's shares are as our DFT code divides it among the atoms, and another division would give other shares.", "caution": "Some of these results are doubtful; see the notes after them.", "zero_of_the_shifts": "The blank only adds HfO₂ to HfO₂, which should shift nothing, yet its vacuum step lies 0.26 ± 0.05 V from that of the stack with no layer, for an unknown cause. So the zero of these shifts is unsure by about that much, and those from the blank were mostly more negative than the measured ones.", "threshold_shift_of_all_cells_V": {"mean": -0.38, "standard_error": 0.07, "cells": 128, "mean_from_the_stack_with_no_layer": -0.116}, "r2SCAN": {"vacuum_step_hafnia_less_silica_eV": -1.031, "slab_gap_eV": 4.072, "highest_filled_state_shares": {"O": 0.94, "Si": 0.04, "Hf": 0.0, "Dy": 0.01, "Lu": 0.01}, "lowest_empty_state_shares": {"O": 0.39, "Si": 0.01, "Hf": 0.59, "Dy": 0.02, "Lu": 0.0}, "threshold_shift_V": -0.462, "largest_force_left_eV_per_angstrom": 0.687, "dopants": {"Dy": {"effective_coordination_number": 5.52, "oxygen_bond_angstrom": 2.283, "share_of_its_oxygens_on_Si": 0.48, "share_of_its_oxygens_on_Hf": 0.67}, "Lu": {"effective_coordination_number": 4.54, "oxygen_bond_angstrom": 2.153, "share_of_its_oxygens_on_Si": 0.8, "share_of_its_oxygens_on_Hf": 0.2}}, "Si_O_Si_bridges": 39, "oxygens_on_one_Si": 17, "O_O_bonds": 0}, "HSE06_on_that_structure": {"vacuum_step_hafnia_less_silica_eV": -1.143, "slab_gap_eV": 5.213}, "structure_from_the_learned_potentials": {"cell_angstrom": [10.5, 10.5, 29.0], "elements": "O Si Si O O Si Si O O Si O O Si O O O O O Si O O O O O O O O O Si O O Si O O O Si Si O O O Si O O O Si O O Si O O Si Si Si O Si O O O O Si O O Si Si Si O Si Si O O O O Hf Hf O Hf Hf O O O Hf Hf O O O O O O O O O O Hf O O O Hf Hf Hf O O O O O O Hf O Hf O O O O O O O O O Hf Hf Hf O O O Hf O O O Hf O O Hf Hf Hf O O Hf O O Hf O O Hf O Hf O Dy Lu O O Dy O Dy Lu O O O Dy O Dy O O Dy O O", "tags": "10001011111010010011000010101010111011110000100001011100011010100010011012111211221212221212222112122111222112121122222121111112121121222211112211111111111111111111", "positions_angstrom": [[10.104, 0.143, 9.682], [2.773, 7.508, 5.986], [5.548, 6.995, 6.79], [3.584, 1.217, 7.731], [2.906, 0.965, 10.368], [3.217, 6.475, 8.496], [9.581, 5.241, 10.486], [3.558, 5.784, 14.259], [4.839, 10.058, 9.281], [6.18, 9.53, 9.949], [7.64, 2.585, 9.164], [2.497, 7.604, 7.585], [0.782, 6.255, 12.585], [8.548, 8.969, 5.828], [0.393, 4.509, 6.564], [3.315, 9.174, 11.36], [6.854, 7.806, 7.302], [10.115, 5.268, 8.927], [4.067, 1.019, 9.243], [0.953, 10.049, 18.21], [9.142, 8.653, 8.398], [6.147, 5.694, 6.028], [2.276, 0.732, 5.598], [8.913, 0.657, 7.365], [0.37, 5.997, 11.072], [10.33, 0.14, 5.221], [3.81, 3.75, 12.629], [8.212, 4.478, 7.272], [3.269, 0.25, 11.851], [4.796, 1.503, 5.448], [9.436, 3.843, 11.324], [2.027, 4.667, 6.518], [3.039, 6.85, 10.051], [7.611, 7.543, 13.799], [5.112, 2.156, 9.789], [0.05, 9.358, 8.818], [6.158, 3.352, 9.329], [1.968, 0.396, 12.818], [6.248, 8.273, 10.823], [1.806, 7.501, 12.359], [6.69, 4.342, 6.729], [7.545, 0.778, 5.104], [4.416, 7.71, 5.834], [2.776, 3.269, 6.108], [9.181, 7.99, 13.832], [5.593, 3.934, 7.871], [2.401, 5.958, 5.55], [9.656, 5.201, 7.38], [9.346, 6.672, 6.769], [10.207, 1.706, 12.693], [8.824, 0.057, 5.833], [2.857, 4.415, 13.676], [2.289, 8.016, 10.893], [1.036, 8.626, 9.989], [1.202, 10.078, 5.926], [2.55, 5.073, 8.006], [4.798, 6.534, 8.15], [8.279, 6.127, 10.705], [6.105, 4.313, 10.603], [6.364, 1.635, 5.862], [7.604, 2.218, 12.428], [6.475, 1.238, 7.444], [9.053, 2.854, 12.587], [3.366, 1.736, 6.215], [7.773, 1.135, 8.427], [0.888, 9.844, 7.516], [3.495, 6.835, 15.497], [8.456, 7.984, 7.094], [6.737, 3.186, 5.616], [9.511, 8.378, 15.415], [7.395, 10.467, 9.54], [1.851, 8.677, 5.332], [8.133, 8.919, 19.656], [4.559, 2.191, 23.47], [6.3, 10.1, 16.264], [6.557, 1.316, 17.315], [0.864, 8.562, 19.717], [2.808, 1.042, 23.894], [1.359, 4.75, 18.258], [2.397, 3.292, 14.823], [2.806, 10.108, 22.366], [6.311, 10.107, 22.365], [8.41, 2.54, 17.83], [4.559, 3.444, 21.888], [3.109, 5.869, 16.728], [6.311, 8.734, 23.835], [9.809, 8.733, 23.846], [8.07, 8.696, 21.883], [2.567, 7.471, 19.873], [2.806, 6.295, 23.895], [9.728, 7.458, 19.933], [4.559, 0.719, 22.079], [9.806, 4.853, 22.371], [8.058, 5.972, 22.075], [6.31, 1.042, 23.893], [2.77, 10.012, 20.203], [8.114, 3.197, 19.781], [4.558, 7.441, 23.466], [3.23, 5.931, 18.776], [1.05, 8.695, 21.883], [8.061, 3.446, 21.886], [6.544, 4.682, 13.491], [6.308, 1.987, 19.319], [6.245, 9.531, 20.191], [1.058, 0.722, 22.077], [2.805, 4.854, 22.373], [4.557, 5.969, 22.08], [1.123, 3.372, 19.697], [1.286, 2.148, 17.866], [6.31, 3.483, 23.841], [2.943, 2.175, 19.749], [8.061, 0.722, 22.074], [2.864, 4.645, 20.33], [9.828, 9.988, 20.201], [1.057, 3.444, 21.89], [2.804, 8.734, 23.834], [6.308, 6.294, 23.893], [8.061, 2.189, 23.468], [6.308, 4.855, 22.37], [4.786, 3.192, 19.83], [4.56, 8.694, 21.883], [7.913, 7.685, 18.119], [4.409, 4.254, 18.247], [7.596, 4.161, 15.065], [4.93, 7.621, 15.611], [4.654, 0.789, 12.424], [9.96, 2.125, 19.858], [8.06, 7.441, 23.466], [2.196, 0.178, 15.889], [9.804, 3.481, 23.844], [9.822, 1.0, 18.113], [2.745, 0.628, 18.421], [1.055, 7.442, 23.467], [3.896, 9.471, 17.946], [9.805, 6.29, 23.895], [9.809, 10.103, 22.368], [9.808, 1.038, 23.896], [1.056, 5.97, 22.079], [4.427, 8.652, 19.741], [9.604, 9.16, 12.841], [4.924, 6.956, 18.965], [0.77, 9.105, 16.3], [2.808, 3.484, 23.846], [1.058, 2.188, 23.472], [10.158, 0.49, 16.124], [9.584, 6.155, 18.174], [0.12, 10.46, 11.66], [8.063, 5.636, 16.313], [9.608, 4.628, 19.938], [2.91, 3.472, 16.902], [1.417, 4.901, 13.14], [7.166, 7.846, 16.088], [5.608, 2.799, 12.235], [0.633, 7.661, 17.722], [9.228, 3.52, 14.105], [8.1, 10.484, 18.265], [6.674, 6.309, 11.964], [6.444, 4.407, 20.259], [4.193, 9.778, 15.798], [10.069, 6.645, 13.552], [2.425, 8.094, 15.428], [0.918, 1.554, 14.597], [6.583, 2.661, 15.862], [4.301, 1.54, 17.333]]}, "structure_after_r2SCAN": {"cell_angstrom": [10.5, 10.5, 29.0], "elements": "O Si Si O O Si Si O O Si O O Si O O O O O Si O O O O O O O O O Si O O Si O O O Si Si O O O Si O O O Si O O Si O O Si Si Si O Si O O O O Si O O Si Si Si O Si Si O O O O Hf Hf O Hf Hf O O O Hf Hf O O O O O O O O O O Hf O O O Hf Hf Hf O O O O O O Hf O Hf O O O O O O O O O Hf Hf Hf O O O Hf O O O Hf O O Hf Hf Hf O O Hf O O Hf O O Hf O Hf O Dy Lu O O Dy O Dy Lu O O O Dy O Dy O O Dy O O", "tags": "10001011111010010011000010101010111011110000100001011100011010100010011012111211221212221212222112122111222112121122222121111112121121222211112211111111111111111111", "positions_angstrom": [[10.056, 0.139, 9.65], [2.773, 7.508, 5.986], [5.548, 6.995, 6.79], [3.584, 1.217, 7.731], [2.934, 0.981, 10.308], [3.217, 6.475, 8.496], [9.182, 5.47, 10.265], [3.358, 6.054, 13.407], [4.804, 9.984, 9.198], [6.159, 9.487, 9.86], [7.666, 2.584, 9.153], [2.497, 7.604, 7.585], [0.478, 6.383, 12.333], [8.548, 8.969, 5.828], [0.393, 4.509, 6.564], [3.277, 9.203, 11.392], [6.854, 7.806, 7.302], [10.115, 5.268, 8.927], [4.108, 0.985, 9.204], [0.6, 10.464, 17.457], [9.142, 8.653, 8.398], [6.147, 5.694, 6.028], [2.276, 0.732, 5.598], [8.913, 0.657, 7.365], [-0.444, 6.608, 11.031], [10.33, 0.14, 5.221], [3.795, 3.869, 12.048], [8.212, 4.478, 7.272], [3.082, 0.302, 11.793], [4.796, 1.503, 5.448], [9.124, 4.183, 11.26], [2.027, 4.667, 6.518], [3.028, 6.857, 10.058], [7.515, 7.506, 13.597], [5.183, 2.044, 9.74], [0.05, 9.358, 8.818], [6.152, 3.309, 9.351], [1.716, 0.458, 12.624], [6.171, 8.321, 10.849], [1.554, 7.577, 12.171], [6.69, 4.342, 6.729], [7.545, 0.778, 5.104], [4.416, 7.71, 5.834], [2.776, 3.269, 6.108], [9.061, 7.872, 13.874], [5.593, 3.934, 7.871], [2.401, 5.958, 5.55], [9.656, 5.201, 7.38], [9.346, 6.672, 6.769], [10.111, 1.919, 12.272], [8.824, 0.057, 5.833], [2.722, 4.599, 12.929], [2.266, 8.074, 10.829], [1.09, 8.673, 9.882], [1.202, 10.078, 5.926], [2.55, 5.073, 8.006], [4.798, 6.534, 8.15], [7.755, 6.12, 10.044], [6.031, 4.239, 10.63], [6.364, 1.635, 5.862], [7.5, 2.236, 12.161], [6.475, 1.238, 7.444], [8.887, 2.977, 12.325], [3.366, 1.736, 6.215], [7.773, 1.135, 8.427], [0.888, 9.844, 7.516], [3.167, 7.156, 14.611], [8.456, 7.984, 7.094], [6.737, 3.186, 5.616], [9.284, 8.242, 15.473], [7.372, 10.438, 9.507], [1.851, 8.677, 5.332], [7.81, 9.416, 18.895], [4.208, 2.776, 22.613], [5.923, 10.282, 15.648], [6.126, 1.563, 16.582], [0.672, 9.092, 18.984], [2.457, 1.628, 23.037], [0.928, 5.215, 17.4], [2.285, 3.587, 14.156], [2.455, 10.694, 21.509], [5.96, 10.692, 21.508], [8.0, 2.973, 16.814], [4.207, 4.029, 21.031], [2.688, 6.213, 15.81], [5.96, 9.319, 22.978], [9.458, 9.318, 22.989], [7.718, 9.281, 21.026], [2.38, 8.003, 19.288], [2.455, 6.88, 23.038], [9.508, 8.053, 19.089], [4.208, 1.304, 21.222], [9.455, 5.438, 21.514], [7.707, 6.557, 21.218], [5.958, 1.627, 23.036], [2.448, 10.586, 19.351], [7.722, 3.844, 18.873], [4.207, 8.027, 22.61], [2.693, 6.576, 17.884], [0.699, 9.281, 21.026], [7.71, 4.031, 21.029], [6.552, 4.756, 13.364], [6.017, 2.575, 18.511], [5.903, 10.084, 19.35], [0.706, 1.308, 21.22], [2.454, 5.44, 21.516], [4.206, 6.554, 21.223], [0.707, 3.906, 18.865], [0.808, 2.579, 16.852], [5.959, 4.069, 22.984], [2.514, 2.809, 18.715], [7.71, 1.308, 21.217], [2.438, 5.246, 19.461], [9.512, 10.582, 19.345], [0.706, 4.029, 21.034], [2.453, 9.32, 22.977], [5.957, 6.879, 23.036], [7.71, 2.774, 22.611], [5.957, 5.441, 21.513], [4.425, 3.761, 18.964], [4.208, 9.279, 21.026], [7.462, 8.01, 17.607], [4.051, 4.911, 17.47], [7.572, 4.149, 14.968], [4.591, 7.928, 14.727], [4.318, 0.765, 12.718], [9.518, 2.7, 18.94], [7.709, 8.027, 22.609], [1.993, 0.542, 15.389], [9.453, 4.066, 22.987], [9.487, 1.354, 17.377], [2.423, 1.092, 17.492], [0.704, 8.028, 22.61], [3.617, 10.013, 17.143], [9.454, 6.875, 23.038], [9.458, 10.689, 21.511], [9.457, 1.624, 23.038], [0.705, 6.555, 21.222], [4.107, 9.158, 18.881], [9.676, 9.126, 13.078], [4.462, 7.554, 17.822], [0.6, 9.415, 15.653], [2.457, 4.069, 22.989], [0.706, 2.774, 22.616], [9.857, 0.635, 15.401], [9.407, 6.72, 17.369], [-0.132, 10.465, 11.655], [7.768, 5.75, 16.084], [9.3, 5.196, 19.16], [2.576, 3.977, 16.229], [1.261, 4.97, 12.308], [6.587, 7.957, 15.678], [5.555, 2.831, 12.586], [0.899, 7.978, 17.146], [9.167, 3.514, 13.902], [7.729, 10.93, 17.478], [6.423, 6.226, 11.702], [6.078, 4.993, 19.403], [3.924, 10.109, 14.831], [10.057, 6.568, 13.654], [2.154, 8.47, 14.63], [0.666, 1.976, 14.238], [6.136, 2.668, 14.922], [4.053, 2.092, 16.656]]}, "notes_on_the_results": {"known_limit": "Where our DFT code holds a lanthanide's 4f shell in the core, it uses pslibrary's PAW files with an added f projector. That projector was set by agreement with VASP, so a repeat in VASP isn't wholly independent. "}, "run_times": ["melt and quench of 2 cells with the learned potential PET-MAD, 64 runs (164 atoms): 1,991 to 6,834 s each on 4 vCPUs (AMD EPYC, Intel Xeon).", "r²SCAN relaxation in our DFT code, 128 runs (164 atoms): 151 to 884 s each on 16 vCPUs (AMD EPYC, Intel Xeon).", "HSE06 single point in our DFT code, 4 runs (164 atoms): 485 to 964 s each on 16 vCPUs (AMD EPYC, Intel Xeon)."]}